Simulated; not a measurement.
{"series": "Me-amd* (Me-amd is N,N'-dimethylacetamidinate, C4H9N2), on the clean faces of conductors", "what_changes": "the face", "about": "These values are gathered from the members' own records, and the series may have further members that aren't given here. A pair of members is compared in the methods that have both. The methods disagree on it if two put it in opposite orders, each by more than any stated margin, and it's otherwise too close to tell if one is within that margin. Signs are counted likewise. A percentage is null where the mean size is within the margin. Agreement between methods doesn't show that they're right.", "quantities": [{"quantity": "the energy of 4 CH4(g) + 2 NH3(g) → Me-amd* + 6.5 H2(g), in eV", "methods_and_checks": ["Plane-wave PAW DFT. rev-vdW-DF2 made the structures and vibrations, from starts that learned potentials proposed, and r²SCAN+rVV10, optB88-vdW and RPBE are single points on those structures. optB88-vdW is close kin to rev-vdW-DF2, so their agreement shows little, and RPBE has no dispersion, so it binds large fragments too weakly. A star marks what is adsorbed. Each fragment is alone in its cell on a clean face, where a film that grows is crowded and rough. Energies are electronic, with no zero-point energy unless they say so. Against 9 binding energies of H, O and small molecules on Ru, Rh and Ir, derived from measurements, the mean absolute error was 0.33 eV (29% of the mean size) in rev-vdW-DF2, 0.49 (43%) in r²SCAN+rVV10, 0.33 (29%) in optB88-vdW and 0.29 (25%) in RPBE. In rev-vdW-DF2, all of them were too strong. RPBE's error is mostly that of NH₃ and two alkanes, which it binds too weakly or not at all. In rev-vdW-DF2, 7 differences between them of over 0.2 eV (0.61 on average) were 25% off, and 100% had the right sign. So rev-vdW-DF2 missed our pass mark (0.2 eV and 25%, with differences under 50% off and 85% right in sign). Trends between faces are barely tested. No measured case had a halogen, a precursor or a large ligand, or was on Mo or a compound."], "members": [{"member": "Al₃Sc(111)", "rev-vdW-DF2": 2.71, "r²SCAN+rVV10": 3.24, "optB88-vdW": 2.52, "RPBE": 5.03}, {"member": "Co(0001)", "rev-vdW-DF2": 3.15, "r²SCAN+rVV10": 3.52, "optB88-vdW": 3.04, "RPBE": 5.42}, {"member": "CoAl(110)", "rev-vdW-DF2": 2.82, "r²SCAN+rVV10": 3.19, "optB88-vdW": 2.75, "RPBE": 4.9}, {"member": "CoSi(100)", "rev-vdW-DF2": 2.4, "r²SCAN+rVV10": 2.8, "optB88-vdW": 2.27, "RPBE": 4.35}, {"member": "CoSi₂(110)", "rev-vdW-DF2": 2.67, "r²SCAN+rVV10": 3.09, "optB88-vdW": 2.52, "RPBE": 4.65}, {"member": "CoSi₂(111)", "rev-vdW-DF2": 3.01, "r²SCAN+rVV10": 3.33, "optB88-vdW": 2.93, "RPBE": 5.01}, {"member": "CsCl-type RuSi(110)", "rev-vdW-DF2": 3.12, "r²SCAN+rVV10": 3.63, "optB88-vdW": 3.04, "RPBE": 5.22}, {"member": "Cu(111)", "rev-vdW-DF2": 3.78, "r²SCAN+rVV10": 4.07, "optB88-vdW": 3.61, "RPBE": 5.76}, {"member": "IrSi(011)", "rev-vdW-DF2": 2.43, "r²SCAN+rVV10": 2.74, "optB88-vdW": 2.33, "RPBE": 4.25}, {"member": "MnP-type RhSi(011)", "rev-vdW-DF2": 2.61, "r²SCAN+rVV10": 3.03, "optB88-vdW": 2.45, "RPBE": 4.4}, {"member": "Ni(111)", "rev-vdW-DF2": 3.18, "r²SCAN+rVV10": 3.42, "optB88-vdW": 3.05, "RPBE": 5.42}, {"member": "NiAl(100)", "rev-vdW-DF2": 1.59, "r²SCAN+rVV10": 2.07, "optB88-vdW": 1.34, "RPBE": 3.75}, {"member": "NiAl(110)", "rev-vdW-DF2": 3.18, "r²SCAN+rVV10": 3.71, "optB88-vdW": 2.98, "RPBE": 5.06}, {"member": "NiSi(010)", "rev-vdW-DF2": 2.19, "r²SCAN+rVV10": 2.44, "optB88-vdW": 2.08, "RPBE": 4.25}, {"member": "NiSi(111)", "rev-vdW-DF2": 2.38, "r²SCAN+rVV10": 2.7, "optB88-vdW": 2.26, "RPBE": 4.42}, {"member": "NiSi₂(111)", "rev-vdW-DF2": 3.05, "r²SCAN+rVV10": 3.48, "optB88-vdW": 2.89, "RPBE": 4.9}, {"member": "Ni₂Al₃(10-11)", "rev-vdW-DF2": 1.85, "r²SCAN+rVV10": 2.29, "optB88-vdW": 1.67, "RPBE": 3.59}, {"member": "Rh(111)", "rev-vdW-DF2": 2.96, "r²SCAN+rVV10": 3.3, "optB88-vdW": 2.84, "RPBE": 5.14}, {"member": "RhAl(110)", "rev-vdW-DF2": 3.16, "r²SCAN+rVV10": 3.62, "optB88-vdW": 3.02, "RPBE": 5.15}, {"member": "Ru(0001)", "rev-vdW-DF2": 2.53, "r²SCAN+rVV10": 2.86, "optB88-vdW": 2.47, "RPBE": 4.89}, {"member": "Ru(10-11)", "rev-vdW-DF2": 2.0, "r²SCAN+rVV10": 2.31, "optB88-vdW": 1.98, "RPBE": 4.55}, {"member": "Ru(10-15)", "rev-vdW-DF2": 1.92, "r²SCAN+rVV10": 2.23, "optB88-vdW": 1.81, "RPBE": 4.03}, {"member": "RuAl(100)", "rev-vdW-DF2": 2.09, "r²SCAN+rVV10": 2.67, "optB88-vdW": 1.89, "RPBE": 3.8}, {"member": "RuAl(110)", "rev-vdW-DF2": 2.8, "r²SCAN+rVV10": 3.3, "optB88-vdW": 2.71, "RPBE": 4.84}, {"member": "ScSi(010)", "rev-vdW-DF2": 2.0, "r²SCAN+rVV10": 2.48, "optB88-vdW": 1.77, "RPBE": 3.73}, {"member": "δ-Ni₂Si(100)", "rev-vdW-DF2": 2.91, "r²SCAN+rVV10": 3.3, "optB88-vdW": 2.79, "RPBE": 4.87}, {"member": "η₂-CuAl(001)", "rev-vdW-DF2": 2.12, "r²SCAN+rVV10": 2.59, "optB88-vdW": 1.89, "RPBE": 3.91}, {"member": "θ-CuAl₂(001)", "rev-vdW-DF2": 2.38, "r²SCAN+rVV10": 2.89, "optB88-vdW": 2.18, "RPBE": 4.07}, {"member": "θ-CuAl₂(101)", "rev-vdW-DF2": 2.85, "r²SCAN+rVV10": 3.35, "optB88-vdW": 2.67, "RPBE": 4.65}], "agreement": {"margin": 0.05, "all methods but RPBE": {"on_each_member's_sign": {"agree": 29, "disagree": 0}, "on_each_pair's_order": {"agree": 355, "disagree": 16, "too_close_to_tell": 35}}, "all methods": {"on_each_member's_sign": {"agree": 29, "disagree": 0}, "on_each_pair's_order": {"agree": 323, "disagree": 47, "too_close_to_tell": 36}}, "r²SCAN+rVV10 against rev-vdW-DF2": {"on_each_member's_sign": {"agree": 29, "disagree": 0}, "on_each_pair's_order": {"agree": 365, "disagree": 5, "too_close_to_tell": 36}, "mean_difference": 0.407, "mean_absolute_difference_as_percent_of_the_mean_size": 15.6, "mean_absolute_difference_in_changes_between_members_as_percent_of_their_mean_size": 18.4}, "optB88-vdW against rev-vdW-DF2": {"on_each_member's_sign": {"agree": 29, "disagree": 0}, "on_each_pair's_order": {"agree": 372, "disagree": 3, "too_close_to_tell": 31}, "mean_difference": -0.141, "mean_absolute_difference_as_percent_of_the_mean_size": 5.4, "mean_absolute_difference_in_changes_between_members_as_percent_of_their_mean_size": 11.0}, "RPBE against rev-vdW-DF2": {"on_each_member's_sign": {"agree": 29, "disagree": 0}, "on_each_pair's_order": {"agree": 340, "disagree": 24, "too_close_to_tell": 42}, "mean_difference": 2.01, "mean_absolute_difference_as_percent_of_the_mean_size": 76.7, "mean_absolute_difference_in_changes_between_members_as_percent_of_their_mean_size": 41.5}}}]}